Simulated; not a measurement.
{"formula": "Y2Ru2Al", "space_group": "Immm", "property": "plasma frequency and Fermi velocity", "method": {"name": "r²SCAN", "program": "The DFT code and BoltzTraP2 26.3.1", "known_error": "In our tests on 28 metals, its plasma frequencies missed the measured ones by 13% in the median and were mostly too high, most of all in the magnets Fe and FeSn, at 1.7 and 2.6 times the measured."}, "notes": ["BoltzTraP2 interpolated the bands from 331 irreducible k-points. The sums over the Fermi surface are at 300 K, without spin–orbit coupling. The plasma frequency is Drude's, unscreened. All electrons are taken to have one mean free path λ, which isn't calculated. Correlations that make electrons heavier are left out."], "caution": "The crystal's structure or ground state is in some doubt; see the notes after the results.", "structure": {"cell": {"a": 4.066, "b": 5.767, "c": 8.543}, "sites": [["Y", "4i", 0, 0, 0.2941], ["Ru", "4g", 0, 0.2746, 0], ["Al", "2b", 0, 0.5, 0.5]], "relaxed_in": "r²SCAN", "starting_structure": "a calculated one, made by putting other elements into a structure from the Materials Project or the Crystallography Open Database and relaxing it with the learned potential PET-OMat"}, "values": {"plasma_frequency_eV": 3.45, "rms_fermi_velocity_1e5_m_per_s": 3.64, "resistivity_times_mean_free_path_1e-16_ohm_m2": 17.3, "lowest_plasma_frequency_eV": 2.83, "highest_plasma_frequency_eV": 3.89, "resistivity_times_mean_free_path_along_best_axis_1e-16_ohm_m2": 13.6, "resistivity_times_mean_free_path_along_worst_axis_1e-16_ohm_m2": 21.7}, "ground_state": {"method": "r²SCAN", "program": "dft", "energy_above_hull_meV_per_atom": 0, "magnetic_order": "none"}, "notes_on_the_results": {"notes": ["The plasma frequency is 3.89 eV along a, 3.53 along b and 2.83 along c, with a root mean square of 3.45. On their own k-mesh, these sums have 0.69 states per eV and atom at the Fermi level.", "The resistivity times λ is 13.6 × 10⁻¹⁶ Ω m² along a, 18.7 along b and 21.7 along c, with a harmonic mean of 17.3.", "The remaining notes are on the crystal's structure and ground state.", "Learned potentials relaxed some other structures of this formula and put them higher, and DFT didn't calculate them, so one may still be lower."]}, "run_times": {"this_property": ["r²SCAN single point with band energies, 3 runs (5 atoms, 576 k-points): from 15 s (bands at 320 k-points) to 21 s (bands at 331 k-points) on 4 vCPUs (AMD EPYC), summing to 52 s.", "BoltzTraP2, band interpolation and Boltzmann transport, 2 runs (5 atoms, 5 bands): 4 s (136 irreducible k-points) and 4 s (331 irreducible k-points) on 4 vCPUs (AMD EPYC).", "Together these used 4.0 vCPU-minutes."]}}